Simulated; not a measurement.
{"formula": "Ca2(O2)Cl2", "space_group": "C2/m", "property": "effective masses", "method": {"name": "r²SCAN+rVV10 without spin–orbit coupling or phonons, as the bare bands' conductivity masses, averaged over each edge's carriers at 300 K", "program": "The DFT code and BoltzTraP2 26.3.1", "known_error": "In our tests against HSE06 with spin–orbit coupling, r²SCAN's mean masses were 8% off for the electrons of 12 semiconductors and 13% off for the holes of nine, which were mostly too light."}, "notes": ["The layers lie in the ab plane.", "A carrier's mass is the harmonic mean over directions.", "The distance to the next band is the least at one k-point, among the states within 0.1 eV of the edge.", "Values are capped at 50 mₑ. A heavier mass is only rough, and the interpolation's noise can make it far too light.", "Coordinates of k are in the reciprocal axes of the conventional cell.", "The remaining notes are on the crystal's structure and ground state.", "The gap in r²SCAN+rVV10 is typically 20 to 30% too narrow, by our tests."], "caution": "The crystal's structure or ground state is in some doubt; see the notes after the results.", "values": {"electron_mass_mₑ": 1.3, "electron_masses_by_direction_mₑ": {"along b": 0.45, "at 3° from a": 33, "at 3° from the normal to the ab plane": "over 50"}, "electron_mass_within_layers_mₑ": 0.9, "electron_density_of_states_mass_mₑ": 7.5, "effective_density_of_conduction_states_at_300_K_per_cm3": 5.1e+20, "conduction_bottom_at": "near k = (0, 0.52, 0)", "distance_to_the_next_conduction_band_eV": 2.28, "hole_mass_mₑ": 2.8, "hole_masses_by_direction_mₑ": {"along a": 1.4, "along b": 2.8, "normal to the ab plane": "over 50"}, "hole_mass_within_layers_mₑ": 1.9, "hole_density_of_states_mass_mₑ": 4.4, "effective_density_of_valence_states_at_300_K_per_cm3": 2.3e+20, "valence_top_at": "zone-boundary point k = (1, 0, 0)", "distance_to_the_next_valence_band_eV": 0.25}, "structure": {"cell": {"a": 6.17, "b": 4.381, "c": 8.547, "beta": 93.36}, "sites": [["Ca", "4i", 0.2032, 0, 0.8323], ["O", "4g", 0, 0.3297, 0], ["Cl", "4i", 0.196, 0, 0.3327]], "relaxed_in": "r²SCAN+rVV10", "starting_structure": "a calculated one from the Alexandria database"}, "ground_state": {"method": "r²SCAN+rVV10", "program": "dft", "energy_above_hull_meV_per_atom": 41, "magnetic_order": "none"}, "notes_on_the_results": {"notes": ["Electrons, whose edge lies at a point near k = (0, 0.52, 0): 0.45 mₑ along b, 32.8 at 3° from a and 150 at 3° from the normal to the ab plane, with a harmonic mean of 1.34. Within the layers the mass runs from 0.45 mₑ along b to 32.8 along a, with a harmonic mean of 0.90. Their density-of-states mass, with all bands and valleys, is 7.48 mₑ. At the edge's own wavevector, the next band lies 2.71 eV higher. Among the states within 0.1 eV of the edge, that vertical distance falls to about 2.28 eV.", "Holes, whose edge lies at the zone-boundary point k = (1, 0, 0): 1.41 mₑ along a, 2.79 along b and 870 normal to the ab plane, with a harmonic mean of 2.81. Within the layers the mass runs from 1.41 mₑ along a to 2.79 along b, with a harmonic mean of 1.88. Their density-of-states mass, with all bands and valleys, is 4.39 mₑ. At the edge's own wavevector, the next band lies 0.34 eV lower. Among the states within 0.1 eV of the edge, that vertical distance falls to about 0.25 eV.", "The remaining notes are on the crystal's structure and ground state.", "Learned potentials relaxed some other structures of this formula and put them higher, and DFT didn't calculate them, so one may still be lower."]}, "run_times": {"this_property": ["r²SCAN+rVV10 single point with band energies (6 atoms, 96 k-points, bands at 138 k-points): 22 s on 4 vCPUs (Intel Xeon).", "r²SCAN+rVV10 single point with band energies, 4 runs (6 atoms, 96 k-points): from 6 s (bands at 267 k-points) to 11 s (bands at 320 k-points) on 16 vCPUs, summing to 31 s.", "BoltzTraP2, band interpolation and Boltzmann transport (6 atoms, 3 bands, 651 irreducible k-points): 12 s on 4 vCPUs (AMD EPYC).", "Together these used 11 vCPU-minutes."]}}